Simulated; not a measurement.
{"formula": "Zr3Al2O", "space_group": "P4_132", "property": "vacancy", "of": {"defect": "Zr vacancy", "charge": 0}, "method": {"name": "r²SCAN supercell, relaxed in a fixed cell", "program": "dft", "known_error": "In 25 pure metals the vacancy's energy was 0.3 eV from the measured one on average and up to 1.1 eV off; no alloy or metallic compound was checked, and of magnetic compounds only two oxides, whose O vacancies were 0.3 and 0.9 eV too high."}, "notes": ["It is in a supercell of 48 atoms that repeats every 10.4 Å.", "In the compound the chemical potential of Zr is at most its element's, and wherever it is lower, the vacancy costs less by as much."], "values": {"formation_energy_with_its_atom_put_in_its_element_eV": 2.23, "the_same_with_no_atom_moved_eV": 2.76, "element_as": "ω-Zr (space group P6/mmm, lower in r²SCAN than its usual form)", "change_of_net_moment_muB": 0.0}, "structure": {"cell": {"a": 7.368}, "sites": [["Zr", "12d", 0.125, 0.2055, 0.4555], ["Al", "8c", 0.0721, 0.0721, 0.0721], ["O", "4a", 0.375, 0.375, 0.375]], "relaxed_in": "r²SCAN", "starting_structure": "a calculated one from the Alexandria database"}, "ground_state": {"method": "r²SCAN", "program": "dft", "energy_above_hull_meV_per_atom": 4, "magnetic_order": "none"}, "notes_on_the_results": {"notes": ["Relaxing moves the nearest atoms: 2 O by 0.14 Å outwards on average.", "A learned potential (PET-OMat) gave DFT its first guess, and found no other low minimum by pushing the atoms around this vacancy."]}, "run_times": {"this_property": ["The learned potential PET-OMat, relaxations of a supercell with a vacancy (47 atoms, 1 defect position): 17 s on 16 vCPUs (Intel Xeon).", "r²SCAN relaxation in a fixed cell, 2 runs (3×3×3 k-mesh): 2.1 min (48 atoms, 3 steps) and 3.4 min (47 atoms, 6 steps) on 16 vCPUs (AMD EPYC).", "r²SCAN single point, 5 runs: from 13 s (24 atoms, 432 k-points) to 3.2 min (47 atoms, 6×6×6 k-mesh) on 16 vCPUs, summing to 7.7 min.", "r²SCAN single point (24 atoms, 54 k-points): 19 s on 4 vCPUs (Intel Xeon).", "Together these used 3.6 vCPU-hours.", "Its runs, timed or not, include those on the perfect crystal, but not any shared ones behind its element's energy."]}}